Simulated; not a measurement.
{"property": "XPS core-level shifts at a defect", "host": "zinc-blende InP", "formula": "InP", "space_group": "F-43m", "defect": "B on a site of In next to an interstitial H", "symbol": "B_In–H_i(-1)", "charge": -1, "series": ["Core-level shifts of B in zinc-blende InP", "Core-level shifts of the host's atoms around a guest on a site of In next to an interstitial H in zinc-blende InP"], "method": "Every value is calculated by DFT, and not measured, in the plane-wave PAW program VASP 6.6.1. The cell has 216 sites, on a lattice from r²SCAN in our DFT code, with one mean-value k-point, a cutoff of 320 eV and the PAW files B_GW, H, In and P_GW. The start is the lowest state of this charge in an earlier search of many sites, shapes and spins, in r²SCAN and HSE06. Its relaxation is in the meta-GGA r²SCAN, as a closed shell. That state's bonds, charges and core levels are used to choose at most three atoms, within 5.5 Å of the defect. On that structure, r²SCAN, the screened hybrid HSE06 and the GGA PBEsol give each one's binding energy as the difference of two total energies (ΔSCF), without and with a whole core hole. Its electron leaves the cell, the valence electrons relax, and the atoms and the other core electrons are held. The hole has no spin, and there is no spin–orbit coupling. Such an energy holds a constant of the PAW file, so only its shift is given, from a reference in the same supercell. Our own code aligns each cell with the perfect one by its far atoms' core levels, and takes out the potential of a charged defect's images, as Kumagai and Oba's point charges (Phys. Rev. B 89, 195205) in the crystal's calculated static permittivity. Bader charges are from critic2, with the smooth valence density summed in the whole density's basins, so they can differ from all-electron ones. The warm-ups start from neutral atoms' density, which in a charged cell draws a harmless warning from VASP's mixer (BRMIX).", "definitions": "A positive shift is to a higher binding energy. It's that between two peaks of one sample, with one Fermi level, in the limit of few defects. A defect that moves the Fermi level also moves all the peaks together, which isn't counted. A charged defect's own potential is counted, with no screening by free carriers or by a nearby defect of the other sign. The initial-state part is from the Kohn–Sham core level in the ground state, and the screening part is the rest, which is negative where the electrons screen the hole better than at the reference. The final state is the one that an SCF with a closed shell reached, and there are no satellites, widths or intensities. Few atoms lie beside a dilute defect, so a shift doesn't show that its peak could be seen. A small v is a vacancy.", "lab_check": "This method missed its lab check, whose mark was a mean miss of 25%. On 36 shifts of a host's atom with one or two known bonds changed, r²SCAN's mean miss was 0.63 eV, or 56% of the measured shifts' mean size (59% in HSE06 and 52% in PBEsol). Of the 34 that were measured at 0.3 eV or more, it gave 33 the right sign and 1 almost no shift, but it gave the smaller shift of Si–H in silicon the wrong sign. All are lines of O, C, Si, Ge or As, so no metal's line was checked, and none was measured at a lone defect in a bulk crystal. They are of the same bond at a surface, at an interface or in a film, where its strain, screening and charge differ. Our shift was too large in 13 of the 14 where our defect was charged (mostly O–H), and too small in 15 of the 22 where it was neutral. On 6 shifts between two forms of a guest, mostly in heavily doped or implanted samples, r²SCAN's mean miss was 2.55 eV (89%), with every sign right. Most of that miss is from two shifts in SiO₂ between forms of opposite charge, which it made about 2.5 times too large.", "known_error": "In our tests in r²SCAN, a cell about twice as large moved 35 shifts at 16 charged defects by a mean 0.02 eV (1.5% of their mean size) and at most 0.08, and 12 shifts at 6 neutral ones by a mean 0.04 eV (6%) and at most 0.15, at a deep defect in silicon. A cutoff of 600 eV with harder PAW files for the light elements moved 20 shifts by a mean 0.01 eV (0.7%). Like atoms' core levels in the perfect cells differ by up to 0.04 eV, and mostly by under 0.01, so a shift of under 0.1 eV means little. Searching 61 defects again, with three times the random moves, found a lower state at 7 of their 183 stable charges (4%).", "notes": ["H has no core level.", "With one k-point, atoms that should be alike beside a deep defect in silicon can differ in their places and shifts, and the most shifted of them is the one given. This host's narrow gap probably gives it the same error.", "In our test on one pair of gas molecules, the frozen core of this PAW file for B made the B 1s shift 7% larger than all-electron ΔSCF's in PySCF.", "In our tests on a few gas molecules, the frozen core of this PAW file for P made P 2p shifts about 8% larger than all-electron ΔSCF's in PySCF."], "lines": [{"line": "B 1s", "atom": "B1", "which": "the defect's own B", "neighbours_in_r²SCAN": "1 H at 1.21 Å and 3 P at 2.05 Å", "Bader_charge_in_r²SCAN_e": 0.97, "against": "the line of B_In(0) in the same crystal", "shift_eV": {"r²SCAN": -1.2, "HSE06": -1.26, "PBEsol": -1.19}, "agreement_between_methods": "The three methods agree on the sign. They span 0.07 eV, or 6% of their mean size.", "parts_in_r²SCAN_eV": {"initial_state": -1.37, "screening": 0.17}, "alignment_and_images_included_in_r²SCAN_eV": -0.17, "reference_sites_in_r²SCAN": [{"neighbours": "4 P at 2.08 Å"}]}, {"line": "P 2p", "atom": "P5", "which": "the P whose bonds the defect changes most, or one of several such, which is on or near a site of its own, 2.0 Å from the nearest part of the defect", "neighbours_in_r²SCAN": "1 B at 2.05 Å and 3 In at 2.57 to 2.60 Å", "Bader_charge_in_r²SCAN_e": -0.73, "against": "the line of P in the perfect crystal", "shift_eV": {"r²SCAN": -0.01, "HSE06": -0.02, "PBEsol": -0.01}, "agreement_between_methods": "The three methods agree that it's within 0.1 eV of zero. They span 0.01 eV.", "parts_in_r²SCAN_eV": {"initial_state": -0.02, "screening": 0.01}, "alignment_and_images_included_in_r²SCAN_eV": -0.2, "reference_sites_in_r²SCAN": [{"neighbours": "4 In at 2.56 Å", "Bader_charge_e": -0.82}]}, {"line": "P 2p", "atom": "P6", "which": "of the P at and around the defect, the one with the largest initial-state shift, which is on or near a site of its own, 2.3 Å from the nearest part of the defect", "neighbours_in_r²SCAN": "3 In at 2.52 Å", "Bader_charge_in_r²SCAN_e": -0.73, "against": "the line of P in the perfect crystal", "shift_eV": {"r²SCAN": -0.83, "HSE06": -0.86, "PBEsol": -0.76}, "agreement_between_methods": "The three methods agree on the sign. They span 0.10 eV, or 12% of their mean size.", "parts_in_r²SCAN_eV": {"initial_state": -0.83, "screening": 0.0}, "alignment_and_images_included_in_r²SCAN_eV": -0.2, "reference_sites_in_r²SCAN": [{"neighbours": "4 In at 2.56 Å", "Bader_charge_e": -0.82}]}], "structure_in_r²SCAN": {"shape": "One B lies between the sites, with 1 H at 1.21 Å and 3 P at 2.05 Å. One H lies between the sites, with 1 B at 1.21 Å, 3 P at 2.52 to 2.53 Å and 3 In at 2.63 Å. A 4-fold site of In is empty, 1.12 Å from the B and 2.33 Å from the H. Those two atoms are 1.21 Å apart.", "largest_force_eV_per_Å": 0.02, "triplet_above_the_closed_shell_at_this_structure_and_k_point_eV": 1.61, "nearest_and_most_shifted_atoms": {"columns": "atom, x, y and z (Å from the defect's middle), Bader charge (e), and initial-state shift (eV; B 1s, In 3d and P 2p) from its own site in the perfect crystal, or for one of the defect's own atoms from its reference. The initial-state shifts of In are rough here, with the d shell frozen, which has moved them by up to 0.6 eV, or more than their size", "rows": ["B1 0.018 0.016 0.018 +0.97 -1.37", "H2 -0.681 -0.683 -0.681 -0.65 –", "P3 1.841 -0.642 -0.647 -0.73 -0.02", "P4 -0.647 -0.642 1.841 -0.73 -0.02", "P5 -0.639 1.843 -0.639 -0.73 -0.02", "P6 1.976 1.982 1.976 -0.73 -0.83", "In7 0.691 -2.268 -2.272 +0.82 -0.30", "In8 -2.272 -2.268 0.691 +0.82 -0.30", "In9 -2.267 0.696 -2.267 +0.82 -0.30", "P10 -0.828 -3.764 -0.828 -0.82 -0.28", "P11 -0.828 -0.824 -3.767 -0.82 -0.28", "P12 -3.767 -0.823 -0.827 -0.82 -0.28", "In13 -2.160 3.487 0.686 +0.82 -0.07", "In14 0.686 3.487 -2.160 +0.82 -0.07", "In15 0.684 -2.157 3.485 +0.82 -0.07", "In16 -2.160 0.690 3.486 +0.82 -0.07", "In17 3.553 0.805 3.553 +0.80 -0.45", "In18 0.801 3.558 3.554 +0.80 -0.46", "In19 3.554 3.558 0.801 +0.80 -0.46"]}, "references": {"B_In(0)": "One B lies on a 4-fold site of In, with 4 P at 2.08 Å."}, "primitive_cell_Å": ["2.9534 -2.9534 0.0000", "-2.9534 0.0000 -2.9533", "2.9534 2.9534 0.0000"], "supercell_matrix": [[-3, -6, -3], [-3, 0, 3], [-3, 0, -3]], "nearest_image_Å": 17.7}, "run_times": ["r²SCAN relaxation in VASP, with core levels and a triplet's single point, 2 runs (216 to 217 atoms): 722 to 1,307 s each on 16 vCPUs (AMD EPYC).", "r²SCAN relaxation of the perfect cell in VASP, with core levels (216 atoms): 286 s on 16 vCPUs (Intel Xeon).", "r²SCAN single point in VASP, and its Bader charges in critic2, 3 runs (216 to 217 atoms): 287 to 446 s each on 16 vCPUs (AMD EPYC).", "r²SCAN single points without a core hole and with each, in VASP, from a semilocal warm-up, 3 runs (216 to 217 atoms): 703 to 1,593 s each on 16 vCPUs (AMD EPYC, Intel Xeon).", "HSE06 single point without a core hole, in VASP, from a semilocal warm-up, 3 runs (216 to 217 atoms): 1,811 to 2,159 s each on 16 vCPUs (AMD EPYC).", "HSE06 single point with a core hole, in VASP, from a semilocal warm-up, 5 runs (216 to 217 atoms): 1,872 to 2,738 s each on 16 vCPUs (AMD EPYC, Intel Xeon).", "PBEsol single points without a core hole and with each, in VASP, from a semilocal warm-up, 3 runs (216 to 217 atoms): 291 to 1,150 s each on 16 vCPUs (AMD EPYC, Intel Xeon).", "PBEsol single point without a core hole, in VASP, from a semilocal warm-up (216 atoms): 126 s on 16 vCPUs (Intel Xeon)."]}